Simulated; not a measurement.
{"formula": "Zn2TeSe", "space_group": "R3m", "property": "a calculation that gave no result", "of": {"calculation": "a switching path"}, "method": {"name": "a switching path, for the crystal as relaxed in r²SCAN+rVV10", "program": "The DFT code for the ground state"}, "notes": ["The remaining notes are on the crystal's structure and ground state.", "Without spin–orbit coupling, a narrow gap in r²SCAN+rVV10 of a compound of Sb, Te, Hg or Tl can be too wide as well as too narrow.", "With spin–orbit coupling a gap in r²SCAN+rVV10 is usually too narrow, so it needn't be nearer the real one than the gap without."], "caution": "The crystal's structure or ground state is in some doubt; see the notes after the results.", "structure": {"cell": {"a": 4.151, "c": 20.311}, "sites": [["Zn", "3a", 0, 0, 0], ["Zn", "3a", 0, 0, 0.4894], ["Te", "3a", 0, 0, 0.6189], ["Se", "3a", 0, 0, 0.1201]], "relaxed_in": "r²SCAN+rVV10", "starting_structure": "a calculated one from the Materials Project"}, "ground_state": {"method": "r²SCAN+rVV10", "program": "dft", "energy_above_hull_meV_per_atom": 31, "magnetic_order": "none"}, "notes_on_the_results": {"notes": ["The polarisation would be the change from a reference, a non-polar structure halfway to the reversed crystal, and each one that DFT was given couldn't be relaxed, or changed too far as it relaxed. The search found only far references, which take a large shear, or a shift of over 1.2 Å for some atom or 0.56 Å as a root mean square. A real crystal may well not switch by so long a route.", "The remaining notes are on the crystal's structure and ground state.", "Another structure of this formula, one from Alexandria in space group I-42d, lies 17 meV per atom below the crystal."]}, "run_times": {"this_calculation": ["The learned potential PET-OMat, screening of polarisation-switching paths (4 atoms, 2 paths): 11 s on 4 vCPUs (AMD EPYC).", "r²SCAN+rVV10 relaxation, 2 runs (4 atoms, 98 k-points): 15 s (14 steps) and 15 s (13 steps) on 4 vCPUs (AMD EPYC).", "r²SCAN+rVV10 relaxation, 4 runs (4 atoms): from 12 s (500 k-points, 5 steps) to 19 s (2,916 k-points, 5 steps) on 16 vCPUs (AMD EPYC), summing to 58 s.", "Together these used 18 vCPU-minutes."]}}